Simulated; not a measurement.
{"formula": "TbCrO4", "space_group": "I4_122", "property": "lattice thermal conductivity", "of": {"temperature_K": 300}, "method": {"name": "the phonons' Boltzmann equation with three-phonon, four-phonon and isotope scattering but none by spins, and wave-like tunnelling between branches, on forces from r²SCAN+U", "program": "Our DFT code, phono3py 4.13 and FourPhonon 1.3, with our own scripts for the force constants", "known_error": "Our test against measurement left out runs that failed such a check."}, "notes": ["The forces are those of the ferromagnetic state that was calculated, at 0 K. Heat that the spins carry is left out, and so is their scattering of phonons. That scattering would lower the lattice's part, above all where the spins are disordered. In our test at 300 K, MnF₂, MnO and MnTe, and NiO and Fe₂O₃ with a U, came out at 0.7 to 1.4 times their measured conductivities, but Cr₂O₃ at 3.4 times.", "The 4f levels of Tb, which scatter phonons and hold heat in a real crystal, are left out.", "Wavevectors q are in the reciprocal axes of the conventional cell.", "Our tests of these vibrations against measurement had no crystal with a partly filled 4f shell in the core.", "The remaining notes are on the crystal's structure and ground state.", "Tb is calculated as trivalent, with its 4f electrons held in the core, so their moment and levels are left out. Its PAW file is pslibrary's, regenerated with an added f projector that was set by agreement with VASP.", "Tb's filled 4f level can really lie above the anions' bands, and narrow the gap greatly.", "r²SCAN+U can choose the wrong magnetic order, or give one to a crystal that really has none.", "With a U, an order of the d orbitals can distort a crystal far more than it really does."], "caution": "Some of these results are doubtful; see the notes after them.", "structure": {"cell": {"a": 7.14, "c": 6.255}, "sites": [["Tb", "4a", 0, 0, 0], ["Cr", "4b", 0, 0, 0.5], ["O", "16g", 0.005, 0.6822, 0.9235]], "relaxed_in": "r²SCAN+U (U = 1 eV on Cr)", "starting_structure": "a measured one from the Crystallography Open Database"}, "values": {"conductivity_W_per_m_K": null}, "ground_state": {"method": "r²SCAN+U", "program": "our DFT code", "energy_above_hull_meV_per_atom": 0, "magnetic_order_without_4f_moments": "ferromagnetic"}, "notes_on_the_results": {"notes": ["Those differ slightly, which adds to the error of any difference between the runs, and can by itself fail a check.", "The conductivity isn't settled, since the fitted force constants miss the harmonic forces by 7.4%, where the limit is 5%. That is a failure of the fit, which in a magnet or a metal can come of the electrons changing their state as the atoms move.", "The fitted force constants miss the cubic forces by 28.3%, where the limit is 25%. That is a failure of the fit, which in a magnet or a metal can come of the electrons changing their state as the atoms move. The solution itself came to 5.89 W/(m K), as a mean over directions. That and the figures below may be far off, and count as no values. The force constants were fitted to the forces in 114 randomly displaced supercells, with Born charges found by perturbation theory in our DFT code with PBEsol+U, on the crystal as relaxed in that, with a U of 2.8 eV on Cr.", "By direction, the solution came to 5.04 W/(m K) in the plane of a and b, and 7.58 along c.", "The heat capacity is 2.38 MJ/(m³ K). In displacements as large as classical thermal motion's, the cubic forces are 16% of the harmonic ones. The strongest bonds set that figure, which says little of a loosely held atom. Over all the modes, most of which carry little heat, the phonons' widths are on average 2.6% of their frequencies. Four-phonon collisions make 7% of the scattering of those that carry the heat.", "Half of the heat is carried by phonons below 65 cm⁻¹, and nine tenths below 158, in a spectrum that reaches 944 and whose widest gap runs from 451 to 724. Half is carried by free paths of over 27 nm, in modes that hold 1.4% of the heat capacity. Half is carried by phonons that are faster than 3.0 km/s, and half by those that live longer than 7.6 ps. These medians follow whichever modes still carry the heat, so more scattering can raise them.", "By frequency, in steps of 50 cm⁻¹ from zero, the shares of the heat are 29, 48, 12, 4, 1, 1 and 2%, with 4% above 350. By branch, counted from the lowest at each wavevector, the first 6 carry 31, 27, 20, 1, 2 and 4%, and the other 30 together 14%.", "These are the 8 modes with the largest shares of the heat on this mesh of 686 wavevectors, each with its number of equivalent wavevectors, its frequency, speed and lifetime, and their joint share: branch 3 at q = (1/7, 0, 1/7), ×8, 65 cm⁻¹, 6.4 km/s, 14 ps, 4.8%; branch 3 at q = (1/7, 0, 0), ×4, 43 cm⁻¹, 6.2 km/s, 18 ps, 3.1%; branch 3 at q = (1/7, 1/7, 1/7), ×8, 72 cm⁻¹, 5.9 km/s, 11 ps, 3.0%; branch 1 at q = (1/7, 0, 1/7), ×8, 24 cm⁻¹, 2.7 km/s, 42 ps, 2.7%; branch 2 at q = (1/7, 0, 0), ×4, 20 cm⁻¹, 2.8 km/s, 69 ps, 2.6%; branch 3 at q = (0, 0, 1/7), ×2, 57 cm⁻¹, 7.2 km/s, 18 ps, 2.6%; branch 2 at q = (1/7, 0, 1/7), ×8, 40 cm⁻¹, 4.0 km/s, 18 ps, 2.5%; branch 1 at q = (2/7, 1/7, 1/7), ×16, 47 cm⁻¹, 4.0 km/s, 10 ps, 2.0%. The modes nearest Γ also stand for the longer waves that the mesh misses, so their shares, and those of the lowest frequencies, depend on the mesh.", "It would be 8% higher without four-phonon scattering, the same with one isotope of each element, and 1% higher by relaxation times. Tunnelling between modes gives 6% of it, or 0.34 W/(m K), which is left out of the shares of the heat above. Our own correction for the longest sound waves, which phono3py's mesh samples poorly, gives 12% of the conductivity. In grains of 100 nm, whose walls scatter every phonon, it is 4.32 W/(m K), or 73% as much. That includes 0.35 W/(m K) of tunnelling, which was calculated again with the walls' scattering added to the modes' widths. Of the heat in those grains, tunnelling aside, half is carried below 74 cm⁻¹ and nine tenths below 225, and the lowest three branches carry 72%. With tunnelling, the conductivity within such a grain is 3.76 W/(m K) along a, 3.76 along b and 5.42 along c. Tunnelling isn't calculated again for the mean values without four-phonon scattering and with one isotope of each element, but is held at 0.34 W/(m K).", "By the fitted force constants, the lowest optical mode at Γ is 89 cm⁻¹, moving the atoms mostly perpendicular to c, with 99% of its kinetic energy on O; and the lowest mode of the waves that double the cell, at the zone-boundary point q = (0, 0, 1), is 51 cm⁻¹, moving the atoms mostly perpendicular to c, with 65% of its kinetic energy on Tb, 18% on Cr and 17% on O. A mode can be low because its atoms are heavy, so these shares needn't show which atom is held most loosely.", "A separate calculation of its harmonic spectrum, by frozen waves, found no imaginary mode at its own wavevectors.", "The remaining notes are on the crystal's structure and ground state.", "The crystal's structure is within 0.1 Å of space group I4_1/amd.", "The crystal's relaxation began in space group I4_1/amd with 12 atoms in the primitive cell, and didn't keep that symmetry.", "In our tests on oxides of tetravalent or pentavalent Cr, so narrow a gap in r²SCAN with a U was typically a quarter of HSE06's. So it may be several times too narrow, though the only one that we could set against measurement was too wide."]}, "run_times": {"this_property": ["Drawing of randomly displaced supercells: 2 s on 4 vCPUs (AMD EPYC).", "Our DFT code, r²SCAN+U single point, 118 runs (spin-polarised): from 62 s (48 atoms, 3×3×3 k-mesh) to 12 min (48 atoms, 50 k-points) on 16 vCPUs, summing to 6.3 h.", "Our DFT code, r²SCAN+U single point, with its SCF unconverged, 3 runs (60 atoms, spin-polarised): from 10 min (3×3×3 k-mesh) to 13 min (25 k-points) on 16 vCPUs (AMD EPYC), summing to 35 min.", "Our DFT code, r²SCAN+U single point, 3 runs (60 atoms, spin-polarised): from 15 min (25 k-points) to 18 min (3×3×3 k-mesh) on 32 vCPUs (AMD EPYC), summing to 50 min.", "Our DFT code, r²SCAN+U single point (36 atoms, 50 k-points, spin-polarised): 11 min on 16 vCPUs (AMD EPYC).", "Our DFT code, PBEsol+U single point, 5 runs (12 atoms, spin-polarised): from 3 s (32 k-points, light settings) to 34 s (256 k-points) on 4 vCPUs (AMD EPYC), summing to 57 s.", "Our DFT code, PBEsol+U search for the lowest filling of the orbitals, 2 runs (12 atoms, 3×3×3 k-mesh, spin-polarised, light settings): 6 to 35 s each on 4 vCPUs (AMD EPYC).", "Our DFT code, PBEsol+U relaxation (12 atoms, 5×5×5 k-mesh, spin-polarised, 8 steps): 1.7 min on 4 vCPUs (AMD EPYC).", "Our DFT code, PBEsol+U relaxation (12 atoms, 256 k-points, spin-polarised, 2 steps): 20 s on 16 vCPUs (AMD EPYC).", "Our DFT code, PBEsol+U single point with band energies (12 atoms, 256 k-points, bands at 97 k-points, spin-polarised): 19 s on 16 vCPUs (AMD EPYC).", "Our DFT code, PBEsol+U single point with band energies (12 atoms, 256 k-points, bands at 36 k-points, spin-polarised): 30 s on 4 vCPUs (AMD EPYC).", "Our DFT code, PBEsol+U DFPT permittivity and Born charges with their ground state (12 atoms, 256 k-points, 256-point k-mesh for the field's response in a reduced basis, 1,152-point k-mesh for the sum of the electric susceptibility, spin-polarised): 5.0 min on 16 vCPUs (AMD EPYC).", "phono3py and FourPhonon, phonon Boltzmann transport with three-phonon scattering and randomly sampled four-phonon processes, after a fit of force constants to given forces (12 atoms, 686 three-phonon q-points): 3.0 min on 16 vCPUs (AMD EPYC).", "Together these used 143 vCPU-hours."]}}